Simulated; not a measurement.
{"formula": "C19H6F6O6", "space_group": "P2_1", "property": "relaxed structure and formation energy", "method": {"name": "r²SCAN+rVV10", "program": "dft", "known_error": "On molecular and organic crystals with hydrogen in our tests, none with a Hubbard U, it put 14 formation energies 0.1 eV per atom below their measured enthalpies, and made volumes 5% too small, on average. Its competing phases and elements may have used any of our builds. Put on one zero, their energies agreed within 0.13 meV per atom in nine of ten, but about one magnetic run in fifty ended in another state."}, "notes": ["The hull is built from a list of measured and predicted phases of these elements, in the same method. Most of those were relaxed by a learned potential and then loosely by DFT, which in a few left the potential's cell as it was.", "The cohesive energy is relative to free atoms, and not to free molecules.", "An organic compound can lie far above the hull and still keep, since its bonds change only over high barriers.", "The groups are judged by their atoms' distances, and leave out bonds to metals.", "A label such as C1 counts that element's sites, in the structure's order.", "The formation energy is relative to graphite, H₂ molecules, O₂ molecules and F₂ molecules.", "Our list of phases has no other structure of this formula, so none was compared.", "In a crystal of molecules, the gap in r²SCAN+rVV10 was typically 35 to 45% narrower than by G₀W₀ in our tests."], "structure": {"cell": {"a": 6.586, "b": 9.235, "c": 13.448, "beta": 98.53}, "sites": [["C", "2a", 0.0241, 0, 0.1845], ["C", "2a", 0.0436, 0.4479, 0.9109], ["C", "2a", 0.0646, 0.8583, 0.0235], ["C", "2a", 0.0614, 0.6443, 0.6637], ["C", "2a", 0.1164, 0.5803, 0.7699], ["C", "2a", 0.1216, 0.5287, 0.59], ["C", "2a", 0.1714, 0.175, 0.3639], ["C", "2a", 0.1497, 0.8884, 0.7345], ["C", "2a", 0.1719, 0.7895, 0.6579], ["C", "2a", 0.2412, 0.4715, 0.9598], ["C", "2a", 0.261, 0.399, 0.0577], ["C", "2a", 0.2551, 0.0169, 0.7357], ["C", "2a", 0.2764, 0.1326, 0.8113], ["C", "2a", 0.2951, 0.8236, 0.5849], ["C", "2a", 0.3174, 0.6018, 0.8192], ["C", "2a", 0.383, 0.5483, 0.9151], ["C", "2a", 0.382, 0.0491, 0.6653], ["C", "2a", 0.4043, 0.9535, 0.5888], ["C", "2a", 0.4821, 0.1884, 0.694], ["H", "2a", 0.0604, 0.863, 0.7935], ["H", "2a", 0.1782, 0.9763, 0.221], ["H", "2a", 0.311, 0.7497, 0.5242], ["H", "2a", 0.4246, 0.6639, 0.7828], ["H", "2a", 0.5044, 0.9761, 0.534], ["H", "2a", 0.4623, 0.0666, 0.0471], ["O", "2a", 0.0746, 0.3304, 0.0641], ["O", "2a", 0.203, 0.1456, 0.8871], ["O", "2a", 0.2354, 0.8119, 0.0338], ["O", "2a", 0.4008, 0.3928, 0.1255], ["O", "2a", 0.4101, 0.2354, 0.7814], ["O", "2a", 0.3953, 0.7575, 0.3432], ["F", "2a", 0.0386, 0.3997, 0.6051], ["F", "2a", 0.0635, 0.5644, 0.4931], ["F", "2a", 0.2103, 0.2529, 0.4491], ["F", "2a", 0.2429, 0.2505, 0.2915], ["F", "2a", 0.2829, 0.0538, 0.3784], ["F", "2a", 0.3258, 0.5102, 0.6039]], "relaxed_in": "r²SCAN+rVV10", "before_relaxation": {"source": "a measured one from the Crystallography Open Database", "space_group": "P2_1", "cell": {"a": 6.734, "b": 9.467, "c": 13.757, "beta": 97.67}, "sites": [["C", "2a", 0.0161, 0, 0.1843], ["C", "2a", 0.0471, 0.4474, 0.908], ["C", "2a", 0.0624, 0.8586, 0.0285], ["C", "2a", 0.0704, 0.6451, 0.6684], ["C", "2a", 0.1218, 0.5801, 0.7721], ["C", "2a", 0.1336, 0.5349, 0.5961], ["C", "2a", 0.1559, 0.1748, 0.3583], ["C", "2a", 0.161, 0.8835, 0.7394], ["C", "2a", 0.1781, 0.7879, 0.6638], ["C", "2a", 0.2365, 0.4694, 0.956], ["C", "2a", 0.2517, 0.3978, 0.0519], ["C", "2a", 0.2618, 0.01, 0.7388], ["C", "2a", 0.2798, 0.1252, 0.8114], ["C", "2a", 0.2931, 0.8245, 0.5896], ["C", "2a", 0.3149, 0.6004, 0.8211], ["C", "2a", 0.3757, 0.5461, 0.9138], ["C", "2a", 0.3794, 0.0424, 0.667], ["C", "2a", 0.3961, 0.9513, 0.5913], ["C", "2a", 0.4747, 0.1807, 0.6919], ["H", "2a", 0.0838, 0.8625, 0.7887], ["H", "2a", 0.1446, 0.9829, 0.2161], ["H", "2a", 0.3003, 0.762, 0.538], ["H", "2a", 0.4061, 0.6522, 0.7904], ["H", "2a", 0.4741, 0.9738, 0.5426], ["H", "2a", 0.4954, 0.0609, 0.0541], ["O", "2a", 0.0694, 0.3314, 0.0574], ["O", "2a", 0.2097, 0.1396, 0.8855], ["O", "2a", 0.2275, 0.8138, 0.0391], ["O", "2a", 0.3858, 0.3901, 0.1175], ["O", "2a", 0.4067, 0.2265, 0.7793], ["O", "2a", 0.4128, 0.7498, 0.3472], ["F", "2a", 0.057, 0.4071, 0.6103], ["F", "2a", 0.0751, 0.5682, 0.5023], ["F", "2a", 0.1916, 0.2521, 0.44], ["F", "2a", 0.23, 0.2447, 0.2878], ["F", "2a", 0.2648, 0.0568, 0.3744], ["F", "2a", 0.3316, 0.5196, 0.607]]}}, "values": {"formation_energy_eV_per_atom": -0.635, "energy_above_hull_meV_per_atom": 246, "cohesive_energy_eV_per_atom": 5.58, "band_gap_eV": 3.41, "gap_is_direct": false, "least_direct_gap_eV": 3.43, "density_g_per_cm3": 1.82, "volume_Å3_per_atom": 10.93, "magnetic_order": "none", "covalent_groups_of_non_metals_per_formula_unit": {"C19H6F6O6": 1}, "dimensions_of_bonding": 0, "is_polar": true, "nearest_neighbours_Å": {"C–H": 1.08, "C–O": 1.19, "C–F": 1.34, "C–C": 1.37}, "neighbours": {"C1, C8, C14, C15, C16 and C18": "1 H at 1.08 Å and 2 C at 1.37 to 1.40 Å (C–C–C 117 to 122°)", "C2, C10, C12 and C17": "3 C at 1.37 to 1.47 Å", "C3, C11, C13 and C19": "2 O (1 at 1.19 to 1.20 and 1 at 1.39 to 1.40 Å) and 1 C at 1.47 Å", "C4": "4 C (1 at 1.53, 1 at 1.54 and 2 at 1.55 Å)", "C5 and C9": "3 C at 1.40 to 1.54 Å", "C6 and C7": "3 F at 1.34 Å and 1 C at 1.55 Å", "H1, H2, H3, H4, H5 and H6": "1 C at 1.08 Å", "O1 and O5": "2 C at 1.39 to 1.40 Å (110° apart)", "O2, O3, O4 and O6": "1 C at 1.19 to 1.20 Å", "F1, F2, F3, F4, F5 and F6": "1 C at 1.34 Å"}, "lowest_mixture_of_other_formulas": [{"formula": "C", "share_of_atoms": 0.432}, {"formula": "HF", "space_group": "Cmc2_1", "share_of_atoms": 0.324, "formation_energy_eV_per_atom": -1.678, "structure_is_from": "our own calculations"}, {"formula": "CO2", "space_group": "Pa-3", "share_of_atoms": 0.243, "formation_energy_eV_per_atom": -1.384, "structure_is_from": "the Materials Project"}], "energy_above_that_mixture_meV_per_atom": 246}, "measured": ["Measured at 297 K: a = 6.734 Å, b = 9.467 Å, c = 13.757 Å and β = 97.67° (Acta Crystallographica E, 2006; COD 2211074). The relaxed volume is 6.9% smaller. In the measured cell, the relaxed fractional coordinates put every atom but H within 0.17 Å of its measured place, and every H within 0.25 Å. A measured place of H is often rough, above all where it was found with X-rays, which hardly see H and put it too near the atom that it is bonded to."], "notes_on_the_results": {"notes": ["DFT reaches this structure both by itself and after a learned potential has taken the relaxation's first steps. No distortion of lower symmetry was looked for, except any that an order of spins or orbitals brings, so the crystal may be unstable against one.", "Its volume ends 7% smaller than in the measured structure from which it began. The calculation leaves out thermal and zero-point expansion.", "The strongest bonds, judged by their lengths, form separate C₁₉H₆O₆F₆ groups, and the shortest contact between those is H–O at 2.25 Å. Between atoms other than H it is F–F at 2.58 Å.", "No moments survive from a start with parallel spins.", "The band gap is indirect, from the zone-boundary point k = (0.5, 0, 0) to the zone-boundary point k = (0, 0, 0.5). The least direct gap lies at the zone-boundary point k = (0.5, 0, 0). Here k is in the reciprocal axes of the conventional cell."]}, "run_times": {"relaxation_and_ground_state": ["The learned potential PET-MAD, first guess at the structure, which DFT may not use (74 atoms): 46 s on 4 vCPUs (AMD EPYC).", "r²SCAN+rVV10 single point, 2 runs (74 atoms, 12 k-points, spin-polarised): 31 to 36 s each on 16 vCPUs (Intel Xeon).", "r²SCAN+rVV10 relaxation, 4 runs (74 atoms): from 40 s (12 k-points, 5 steps) to 88 s (12 k-points, 12 steps) on 16 vCPUs (Intel Xeon), summing to 4.0 min.", "r²SCAN+rVV10 single point with band energies, 2 runs (74 atoms, 12 k-points): 38 s (bands at 27 k-points) and 92 s (bands at 63 k-points) on 16 vCPUs (Intel Xeon).", "Together these used 2.0 vCPU-hours."]}}